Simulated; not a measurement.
{"formula": "AgPtO2", "space_group": "P2/m", "property": "point defect", "of": {"defect": "O vacancy", "site": ["O", "2m", 0.2666, 0, 0.3667]}, "method": {"name": "r²SCAN supercell at one k-point, searched from several starting structures in PBEsol, corrected for its size, and set against HSE06's band edges", "program": "VASP 6.6.1, with our DFT code for the band edges and the permittivity, and pydefect 0.10.1 for the correction", "known_error": "Seven anion vacancies' levels were 0.6 eV from measured ones on average; formation energies were 0.5 eV off for Schottky and Frenkel pairs, nearly all in halides, and a like calculation of neutral oxygen vacancies was 0.8 eV off."}, "notes": ["Charges from +2 to −2 were calculated, in a supercell of 72 atoms whose images lie 10.8 Å apart. There, at one mean-value k-point, away from Γ, VASP relaxed twelve defect structures with PBEsol, and then, with r²SCAN, the best at each charge that the defect held. A relaxation stops, often at its first step in the second functional, once it is predicted to gain under 4 meV more in the first or 8 meV in the second, and that gain is counted. One that runs out of steps may have up to 50 meV left. The size correction (after Kumagai and Oba) uses a static permittivity of 12.5 to 16.0 by axis. Of two sites it is on the one that is lowest at a charge of 0, by 0.66 eV in PBEsol. Its other charges were started only there, and on another site its levels may differ.", "The remaining notes are on the crystal's structure and ground state.", "r²SCAN puts Cu's and Ag's filled d levels too high, so such a compound's gap is typically 0.8 to 1.5 eV too narrow, and can close."], "caution": "Some of these results are doubtful; see the notes after them.", "values": {"host_band_gap_eV": 1.66, "stable_charges": [0, -1, -2], "transition_levels": [{"charges": "0/-1", "above_valence_band_eV": 1.02, "below_conduction_band_eV": 0.64}, {"charges": "-1/-2", "above_valence_band_eV": 1.56, "below_conduction_band_eV": 0.1}], "formation_energy_with_fermi_level_at_valence_band_top_eV": {"0": 1.27, "-1": 2.29, "-2": 3.85}, "formation_energy_with_fermi_level_in_mid_gap_eV": 1.27, "growth_for_these_energies": {"chemical_potentials_from_elements_at_0_K_eV": {"O": -0.86}, "in_equilibrium_with": ["the phases into which the crystal would decompose, in its place", "elemental Ag", "solid AgPt₃O₆ from Alexandria", "solid PtAg₇ from Alexandria"]}, "unpaired_electrons": {"0": 0, "-1": 1, "-2": 0}, "capture_of_a_carrier": {"charge_before": -1, "captures": "hole", "zero_phonon_line_eV": 1.02, "relaxation_energy_eV": 0.25, "mean_phonon_energy_meV": 34, "huang_rhys_factor": 7.3, "classical_barrier_to_nonradiative_capture_eV": 0.6, "emission_peak_if_radiative_eV": 0.77, "emission_width_at_300_K_eV": 0.28}}, "structure": {"cell": {"a": 6.244, "b": 3.091, "c": 6.358, "beta": 117.71}, "sites": [["Ag", "1a", 0, 0, 0], ["Ag", "1c", 0, 0, 0.5], ["Pt", "1d", 0.5, 0, 0], ["Pt", "1h", 0.5, 0.5, 0.5], ["O", "2m", 0.2666, 0, 0.3667], ["O", "2n", 0.4119, 0.5, 0.769]], "relaxed_in": "r²SCAN", "starting_structure": "a calculated one from the Materials Project"}, "ground_state": {"method": "r²SCAN", "program": "our DFT code", "energy_above_hull_meV_per_atom": 23, "magnetic_order": "none"}, "notes_on_the_results": {"notes": ["Aligned by the mean electrostatic potential, HSE06's valence-band top lies 0.74 eV below r²SCAN's, and its conduction-band bottom 0.33 eV above r²SCAN's, whose gap is 0.59 eV with the supercell's settings. These values leave out spin–orbit coupling, which hardly changes the ground state's gap. Unless it is said below, a deep level stays put while those edges move, so its depth changes by that edge's shift.", "At a charge of 0, its 2 nearest Pt (at first 2.02 Å away) move about 0.15 Å inwards, and its 2 nearest Ag (at first 2.14 to 2.19 Å away) move about 0.35 Å inwards. At a charge of −1, with one unpaired electron and 63% of the atoms' spin on two Pt, its 2 nearest Pt (at first 2.02 Å away) move about 0.15 Å inwards, and its 2 nearest Ag (at first 2.14 to 2.19 Å away) move about 0.35 Å inwards. At a charge of −2, its 2 nearest Pt (at first 2.02 Å away) move about 0.2 Å inwards, and its 2 nearest Ag (at first 2.14 to 2.19 Å away) move about 0.35 Å inwards.", "By these energies the crystal can't form from O₂ at 1000 K and 1 bar (−1.10 eV for O), so, of the growths that its competing phases allow, the one that needs the least of that gas is taken, whether or not it is the best. These energies put the crystal 23 meV per atom above its competing phases of other formulas, which is within the functional's error, so it is taken as level with them, which narrows the chemical potentials' range or fixes them.", "At a charge of −1 the defect can capture a hole from the valence-band top, which frees 1.02 eV. The atoms then move, by 2.7 amu^½ Å in mass-weighted distance, and give 0.25 eV to phonons, so the emission peaks at 0.77 eV. Of that relaxation, 0.06 eV is the correction for the cell's size, mostly for the ions' polarisation beyond it. The motion and its forces are only those within the cell. By the forces that set off that motion, the phonons' mean energy is 34 meV, and so the Huang–Rhys factor is 7.3. That makes the band 0.21 eV wide at half its height in the cold, and 0.28 eV at 300 K. The two states' parabolas cross 0.60 eV up, which is the classical barrier to capture without light. Any error in HSE06's gap passes into these energies. Stiff modes rule the phonons' mean energy, so the Huang–Rhys factor is a lower bound. In our tests in GaN, this method's emission peaks were 0.15 to 0.9 eV too low.", "That near the conduction-band bottom, and at so high a charge, (−1/−2) may not lie in the gap at all, given the error of the correction for the cell's size.", "The level (−1/−2) lies inside r²SCAN's own conduction band, and would leave the gap if it moved with that edge to HSE06's.", "The remaining notes are on the crystal's structure and ground state.", "Learned potentials relaxed some other structures of this formula and put them higher, and DFT didn't calculate them, so one may still be lower."]}, "run_times": {"this_property": ["Our DFT code, r²SCAN single point (8 atoms, 96 k-points): 9 s on 4 vCPUs (Intel Xeon Platinum 8488C).", "Our DFT code, HSE06 single point with band energies (8 atoms, 150 k-points, bands at 5 k-points): 88 s on 16 vCPUs (AMD EPYC).", "Our DFT code, r²SCAN single point with band energies (8 atoms, 192 k-points, bands at 4 k-points): 9 s on 4 vCPUs (Intel Xeon).", "Our DFT code, r²SCAN DFPT Γ-point phonons, permittivity and Born charges with their ground state (8 atoms, 200 k-points, further k-points of its own for the field's response): 5 s on one H100 GPU.", "pydefect, finite-size charge corrections, 12 runs: 2 s each on 4 vCPUs (AMD EPYC), summing to 24 s.", "Its runs, timed or not, include those on the perfect crystal, and any on an element, but not those behind its hull of competing phases."]}}